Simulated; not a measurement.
{"formula": "Ca4ZnTa3N8", "space_group": "R-3m", "property": "relaxed structure and formation energy", "method": {"name": "r²SCAN", "program": "dft", "known_error": "On compounds other than oxides and halides in our tests, it missed measured formation enthalpies by 0.06 eV per atom and volumes by 1.6% on average. Its competing phases and elements may have used any of our builds. Put on one zero, their energies agreed within 0.13 meV per atom in nine of ten, but about one magnetic run in fifty ended in another state."}, "notes": ["A learned potential took the relaxation's first steps, and DFT finished it. No distortion of lower symmetry was looked for, except any that an order of spins or orbitals brings, so the crystal may be unstable against one.", "The values with spin–orbit coupling rest on a further run, with no atom moved. All the others leave it out.", "The hull is built from a list of measured and predicted phases of these elements, in the same method. Most of those were relaxed by a learned potential and then loosely by DFT, which in a few left the potential's cell as it was.", "In our tests the cohesive energies of 22 transition metals missed by 0.4 eV per atom on average, and a compound carries its elements' errors in proportion.", "The states at the Fermi level are averaged over about 0.1 eV.", "A label such as Ca1 counts that element's sites, in the structure's order.", "The formation energy is relative to fcc Ca, hcp Zn, bcc Ta and N₂ molecules.", "Our list of phases has no other structure of this formula, so none was compared."], "structure": {"cell": {"a": 6.383, "c": 16.469}, "sites": [["Ca", "3a", 0, 0, 0], ["Ca", "9e", 0.5, 0, 0], ["Zn", "3b", 0, 0, 0.5], ["Ta", "9d", 0.5, 0, 0.5], ["N", "6c", 0, 0, 0.2376], ["N", "18h", 0.1579, 0.8421, 0.097]], "relaxed_in": "r²SCAN", "before_relaxation": {"source": "a calculated one from the Alexandria database", "space_group": "R-3m", "cell": {"a": 6.429, "c": 16.56}, "sites": [["Ca", "3a", 0, 0, 0], ["Ca", "9e", 0.5, 0, 0], ["Zn", "3b", 0, 0, 0.5], ["Ta", "9d", 0.5, 0, 0.5], ["N", "6c", 0, 0, 0.2379], ["N", "18h", 0.1576, 0.8424, 0.0967]]}}, "values": {"formation_energy_eV_per_atom": -1.269, "energy_above_hull_meV_per_atom": 72, "cohesive_energy_eV_per_atom": 5.77, "band_gap_eV": 0.0, "states_at_fermi_level_per_eV_per_atom": 0.14, "unenhanced_sommerfeld_coefficient_mJ_per_K2_per_mol_of_atoms": 0.32, "density_g_per_cm3": 7.55, "volume_Å3_per_atom": 12.11, "magnetic_order": "none", "formation_energy_with_spin_orbit_eV_per_atom": -1.266, "band_gap_with_spin_orbit_eV": 0.0, "states_at_fermi_level_with_spin_orbit_per_eV_per_atom": 0.14, "dimensions_of_bonding": 3, "is_polar": false, "nearest_neighbours_Å": {"Ta–N": 2.13, "Zn–N": 2.25, "Ca–N": 2.37}, "neighbours": {"Ca1": "6 N at 2.37 Å [CaN₆ octahedron, angles 79 to 101°]", "Ca2": "6 N (2 at 2.43 and 4 at 2.48 Å) [CaN₆ octahedron, angles 81 to 99°]", "Zn": "6 N at 2.25 Å and 6 Ta at 3.19 Å [ZnN₆ octahedron, angles 84 to 96°]", "Ta": "6 N (4 at 2.13 and 2 at 2.18 Å), 4 Ta at 3.19 Å and 2 Zn at 3.19 Å [TaN₆ octahedron, angles 84 to 96°]", "N1": "3 Ta at 2.18 Å and 3 Ca at 2.43 Å", "N2": "2 Ta at 2.13 Å, 1 Zn at 2.25 Å and 3 Ca (1 at 2.37 and 2 at 2.48 Å)"}, "shortest_distances_of_other_pairs_Å": {"Ca–Ca": 3.19, "Ca–Zn": 3.31, "Ca–Ta": 3.31}, "lowest_mixture_of_other_formulas": [{"formula": "Ca2TaN3", "space_group": "Cmc2_1", "share_of_atoms": 0.649, "formation_energy_eV_per_atom": -1.48, "structure_is_by_analogy": true}, {"formula": "CaTa2N4", "space_group": "Cmcm", "share_of_atoms": 0.219, "formation_energy_eV_per_atom": -1.394, "structure_is_from": "OQMD"}, {"formula": "Zn2TaN3", "space_group": "Cmc2_1", "share_of_atoms": 0.101, "formation_energy_eV_per_atom": -0.689, "structure_is_from": "the Materials Project"}, {"formula": "Ca4Zn51", "space_group": "R-3", "share_of_atoms": 0.031, "formation_energy_eV_per_atom": -0.196, "structure_is_from": "the Materials Project"}], "energy_above_that_mixture_meV_per_atom": 72}, "notes_on_the_results": {"notes": ["Through its 6 N, Ca1 shares edges with 6 Ca and 6 Ta, and corners with 6 Zn. Through its 6 N, Ca2 shares edges with 6 Ca, 2 Zn and 4 Ta, and corners with 6 Ta. Through its 6 N, Zn shares edges with 6 Ca and 6 Ta, and corners with 6 Ca. Through its 6 N, Ta shares edges with 6 Ca, 2 Zn and 4 Ta, and corners with 6 Ca.", "No lower state came from starting with parallel spins."]}, "run_times": {"relaxation_and_ground_state": ["The learned potential PET-MAD, first guess at the structure, which DFT may not use (16 atoms): 13 s on 4 vCPUs (AMD EPYC).", "r²SCAN single point, 2 runs (16 atoms): 11 s (6×6×6 k-mesh, light settings) and 13 s (4×4×4 k-mesh, spin-polarised) on 4 vCPUs (AMD EPYC).", "r²SCAN single point, 3 runs (16 atoms): from 8 s (6×6×6 k-mesh, spin-polarised, light settings) to 15 s (11×11×11 k-mesh) on 16 vCPUs (AMD EPYC), summing to 33 s.", "r²SCAN relaxation (16 atoms, 6×6×6 k-mesh, 4 steps): 9 s on 16 vCPUs (AMD EPYC).", "r²SCAN single point with band energies (16 atoms, 6×6×6 k-mesh, bands at 162 k-points): 11 s on 16 vCPUs (AMD EPYC).", "r²SCAN single point with density of states (16 atoms, 98 k-points, 784-point k-mesh for the density of states): 14 s on 16 vCPUs (AMD EPYC).", "r²SCAN+SOC single point with density of states (16 atoms, 98 k-points, 784-point k-mesh for the density of states): 26 s on 16 vCPUs (AMD EPYC).", "Together these used 27 vCPU-minutes."]}}